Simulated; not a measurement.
{"material": "amorphous Ti₀.₈B₀.₂O₁.₆₃N₀.₁₈ on SiGe", "family": "amorphous insulators on silicon, germanium and other cubic channels", "design": {"channel": "SiGe", "host": "Ti", "guest": "B", "share": 0.2, "nitrogen": 0.1}, "what": "one cell of amorphous Ti₀.₈B₀.₂O₁.₆₃N₀.₁₈", "formula": "Ti32B8N8O64", "method": "Quenched from the melt with the learned potential PET-MAD, which also gave the vibrations, and relaxed with its cell in r²SCAN (our DFT code). The gap with vibrations is from one snapshot, so its difference from the gap at rest is noisy. A gap is at Γ. It passes over one filled level for every 20 anions, and up to as many empty ones that are spread over fewer than ten atoms. The number of empty levels that are passed over is 0 in r²SCAN, 0 in HSE06, and in dielectric-dependent PBE0 0 at rest and 2 in the snapshot. So those four gaps may not all end on the same level. With no empty level passed over in each, and the same filled ones, the gaps would be 2.90, 3.93, 4.49 and 4.34 eV. Our DFT code is version 0.2.0, and VASP is version 6.6.1, in our patched build r10. PET-MAD gives forces in two ways, as the gradient of its energy and by a quicker direct prediction, which needn't agree with it. This cell was quenched with the gradient, and the glasses in the method's own check against measurements with the direct forces. The optical permittivity is from r²SCAN in VASP.", "check_against_measurements": {"summary": "This method failed its check, against internal photoemission from one group on 12 channels and photoemission from seven groups on silicon. Between channels, a change in the insulator's conduction edge over the channel's valence edge was 0.68 eV off (root mean square), where 0.5 was allowed and predicting no change gives 0.70. A change of insulator was 0.69 eV off for electrons, against 0.64, and 0.87 for holes, against 0.92. Without silica, both were about twice as far off as predicting no change. Against internal photoemission, the conduction edges of insulators other than silica lay 0.5 eV too low on silicon, on average, and 0.5 eV too high on germanium. Barriers for holes were 0.7 eV too high on average, and Al₂O₃'s and HfO₂'s on silicon 0.9 to 2.3 eV too high. Nine of the alloy channels weren't compared, SiGe among them. The channel's gap, which the barrier for electrons subtracts, is unchecked, as are the density, the permittivity and the bonds.", "properties": {}}, "caveats": ["By our own rule, a cell is partly crystallised if its cations' strongest Bragg peak is over half a perfect crystal's. Glassy ones have 0.15 to 0.4 of it, and some lie between.", "The hybrid's gaps of these glasses can miss those of real films by about 2 eV either way. Silica's is 9.9 eV against a measured 8.9 (Afanas'ev and Stesmans, 2000)."], "quench_ps": 13.8, "partly_crystallised": false, "density_g_cm3": 2.984, "optical_permittivity_zz": 4.415, "gap_ev": {"r2scan": 2.904, "hse06": 3.934, "dielectric_dependent_pbe0": 4.493, "dielectric_dependent_pbe0_with_vibrations": 4.475}, "cations": {"B": {"anions_around": 3.0, "median_bond_angstrom": 1.384}, "Ti": {"anions_around": 5.094, "median_bond_angstrom": 1.902}}, "largest_force_left_ev_angstrom": 0.388, "structure_from_learned_potential": {"lattice_angstrom": [[11.725, 0.0, 0.0], [0.0, 11.725, 0.0], [0.0, 0.0, 11.725]], "sites_fractional": [["O", 0.8438, 0.7118, 0.5844], ["O", 0.4153, 0.1434, 0.2584], ["O", 0.6822, 0.639, 0.2211], ["O", 0.0452, 0.8725, 0.6069], ["Ti", 0.4693, 0.4236, 0.4722], ["Ti", 0.7866, 0.8678, 0.6435], ["B", 0.5626, 0.8376, 0.9872], ["Ti", 0.5943, 0.6334, 0.3688], ["O", 0.1413, 0.09, 0.8674], ["O", 0.8304, 0.0911, 0.2939], ["N", 0.4832, 0.5879, 0.0424], ["Ti", 0.4483, 0.2931, 0.238], ["O", 0.3321, 0.4059, 0.5536], ["O", 0.4473, 0.8938, 0.4634], ["O", 0.807, 0.8234, 0.7909], ["Ti", 0.8327, 0.5762, 0.1772], ["B", 0.184, 0.7435, 0.116], ["O", 0.1115, 0.0986, 0.1793], ["N", 0.9912, 0.0951, 0.4269], ["Ti", 0.835, 0.1139, 0.0076], ["O", 0.9875, 0.1166, 0.9935], ["Ti", 0.72, 0.3554, 0.1459], ["O", 0.8263, 0.1121, 0.8575], ["Ti", 0.2245, 0.7095, 0.904], ["O", 0.2967, 0.744, 0.0772], ["O", 0.3756, 0.6721, 0.8779], ["Ti", 0.0585, 0.6244, 0.3019], ["O", 0.4649, 0.6587, 0.2761], ["O", 0.6839, 0.4998, 0.4066], ["O", 0.1381, 0.5062, 0.3589], ["O", 0.5688, 0.3017, 0.482], ["O", 0.3455, 0.0221, 0.8036], ["O", 0.7111, 0.3632, 0.8322], ["Ti", 0.7874, 0.9557, 0.2328], ["O", 0.6255, 0.0591, 0.461], ["O", 0.4774, 0.3626, 0.7318], ["N", 0.3815, 0.3944, 0.3423], ["O", 0.1227, 0.3544, 0.5393], ["O", 0.274, 0.2298, 0.7116], ["Ti", 0.2843, 0.3967, 0.0353], ["Ti", 0.3789, 0.6226, 0.1547], ["Ti", 0.5919, 0.2706, 0.7905], ["O", 0.955, 0.7162, 0.8712], ["Ti", 0.9768, 0.0643, 0.8222], ["O", 0.1612, 0.7213, 0.2262], ["N", 0.5757, 0.7312, 0.9298], ["O", 0.8147, 0.2133, 0.4544], ["O", 0.5181, 0.9375, 0.9545], ["Ti", 0.9965, 0.6174, 0.9815], ["O", 0.6402, 0.8869, 0.615], ["Ti", 0.9755, 0.0077, 0.5662], ["Ti", 0.6488, 0.6488, 0.0604], ["Ti", 0.8816, 0.7612, 0.4166], ["O", 0.4457, 0.9134, 0.1978], ["O", 0.96, 0.3577, 0.7407], ["O", 0.2941, 0.4258, 0.8722], ["O", 0.8705, 0.8352, 0.2758], ["Ti", 0.5972, 0.9048, 0.4645], ["B", 0.9098, 0.8193, 0.8441], ["O", 0.0321, 0.7327, 0.4228], ["Ti", 0.223, 0.3834, 0.4148], ["Ti", 0.4225, 0.0577, 0.9293], ["O", 0.9196, 0.4867, 0.9423], ["B", 0.8792, 0.1358, 0.3922], ["O", 0.6006, 0.3137, 0.2314], ["O", 0.2687, 0.5087, 0.1383], ["O", 0.4988, 0.573, 0.4815], ["Ti", 0.3361, 0.0245, 0.2057], ["O", 0.8505, 0.9039, 0.4918], ["N", 0.2396, 0.9892, 0.3405], ["O", 0.1098, 0.755, 0.026], ["Ti", 0.1268, 0.1062, 0.3316], ["Ti", 0.668, 0.1917, 0.5189], ["O", 0.1847, 0.7566, 0.7618], ["O", 0.8362, 0.5592, 0.7194], ["B", 0.4729, 0.6623, 0.9422], ["O", 0.2402, 0.7721, 0.5219], ["O", 0.9101, 0.4417, 0.5234], ["O", 0.404, 0.3233, 0.0912], ["Ti", 0.8475, 0.4357, 0.8152], ["B", 0.8959, 0.6281, 0.6479], ["Ti", 0.829, 0.4639, 0.3952], ["B", 0.5575, 0.8895, 0.195], ["Ti", 0.2244, 0.0847, 0.7252], ["Ti", 0.3248, 0.3697, 0.7087], ["O", 0.8362, 0.4111, 0.2389], ["O", 0.6646, 0.7588, 0.4242], ["O", 0.255, 0.0102, 0.5882], ["O", 0.7681, 0.2424, 0.058], ["Ti", 0.155, 0.1332, 0.0286], ["O", 0.0585, 0.0909, 0.6795], ["N", 0.884, 0.6046, 0.3372], ["Ti", 0.2933, 0.9142, 0.4754], ["N", 0.1458, 0.5678, 0.9136], ["N", 0.306, 0.0664, 0.0479], ["O", 0.9944, 0.5891, 0.1479], ["O", 0.5167, 0.1798, 0.8939], ["B", 0.1987, 0.4912, 0.8359], ["O", 0.1891, 0.2501, 0.3493], ["O", 0.7902, 0.9827, 0.0839], ["O", 0.8613, 0.0118, 0.672], ["O", 0.6326, 0.9247, 0.2773], ["Ti", 0.0307, 0.435, 0.6242], ["O", 0.6025, 0.8274, 0.1028], ["O", 0.6484, 0.1897, 0.6736], ["Ti", 0.1239, 0.7456, 0.6172], ["O", 0.1759, 0.2867, 0.0355], ["O", 0.9737, 0.9161, 0.8604], ["O", 0.1813, 0.4721, 0.7222], ["O", 0.7053, 0.4876, 0.071], ["O", 0.8109, 0.6692, 0.0491], ["O", 0.0152, 0.6118, 0.6359]]}, "structure_after_r2scan": {"lattice_angstrom": [[11.282, 0.302, 0.024], [0.302, 11.608, 0.214], [0.024, 0.214, 11.716]], "sites_fractional": [["O", 0.8414, 0.7217, 0.5925], ["O", 0.4321, 0.1337, 0.2538], ["O", 0.6503, 0.6047, 0.2161], ["O", 0.0056, 0.8887, 0.5806], ["Ti", 0.4978, 0.4234, 0.5041], ["Ti", 0.816, 0.8964, 0.6151], ["B", 0.5651, 0.8245, 0.9817], ["Ti", 0.5653, 0.6238, 0.3743], ["O", 0.1586, 0.1319, 0.8691], ["O", 0.8555, 0.0759, 0.2801], ["N", 0.4239, 0.5917, 0.0429], ["Ti", 0.4608, 0.2885, 0.2589], ["O", 0.3363, 0.4289, 0.5683], ["O", 0.4533, 0.8966, 0.4763], ["O", 0.8491, 0.8827, 0.7657], ["Ti", 0.8209, 0.6091, 0.2077], ["B", 0.148, 0.7545, 0.1152], ["O", 0.175, 0.129, 0.1873], ["N", 0.0094, 0.1221, 0.4133], ["Ti", 0.8603, 0.0981, 0.046], ["O", 0.0214, 0.0979, 0.0263], ["Ti", 0.7159, 0.3563, 0.1385], ["O", 0.8528, 0.0927, 0.8916], ["Ti", 0.1778, 0.7304, 0.8946], ["O", 0.2574, 0.7729, 0.0673], ["O", 0.3388, 0.7062, 0.8732], ["Ti", 0.0518, 0.617, 0.3135], ["O", 0.4331, 0.6671, 0.2855], ["O", 0.6606, 0.4782, 0.4155], ["O", 0.1457, 0.5098, 0.3826], ["O", 0.5993, 0.2905, 0.5077], ["O", 0.3379, 0.0098, 0.7817], ["O", 0.7241, 0.3374, 0.8347], ["Ti", 0.7981, 0.9279, 0.2554], ["O", 0.6255, 0.0628, 0.4453], ["O", 0.5006, 0.3736, 0.7107], ["N", 0.4137, 0.3973, 0.3715], ["O", 0.1356, 0.3391, 0.5503], ["O", 0.3037, 0.235, 0.7102], ["Ti", 0.3132, 0.4371, 0.0466], ["Ti", 0.3336, 0.648, 0.1684], ["Ti", 0.6036, 0.2591, 0.7787], ["O", 0.9297, 0.7218, 0.8723], ["Ti", 0.0085, 0.0616, 0.8602], ["O", 0.1519, 0.7198, 0.2281], ["N", 0.5511, 0.7146, 0.935], ["O", 0.8153, 0.2328, 0.4058], ["O", 0.5345, 0.93, 0.9357], ["Ti", 0.9659, 0.6141, 0.9934], ["O", 0.6592, 0.8946, 0.6065], ["Ti", 0.0111, 0.0469, 0.5616], ["Ti", 0.6217, 0.6091, 0.0555], ["Ti", 0.8465, 0.7267, 0.422], ["O", 0.4438, 0.9024, 0.1845], ["O", 0.9667, 0.3444, 0.7481], ["O", 0.3138, 0.4535, 0.8725], ["O", 0.8432, 0.767, 0.2543], ["Ti", 0.6108, 0.9042, 0.4574], ["B", 0.9335, 0.8337, 0.8382], ["O", 0.0151, 0.7275, 0.4234], ["Ti", 0.2476, 0.3886, 0.4353], ["Ti", 0.4295, 0.05, 0.906], ["O", 0.9185, 0.4745, 0.9459], ["B", 0.8918, 0.1448, 0.3647], ["O", 0.6182, 0.2965, 0.2439], ["O", 0.2524, 0.5153, 0.1663], ["O", 0.4925, 0.5829, 0.504], ["Ti", 0.3429, 0.0312, 0.195], ["O", 0.8051, 0.892, 0.4306], ["N", 0.2555, 0.9833, 0.3395], ["O", 0.0603, 0.753, 0.0374], ["Ti", 0.1612, 0.1222, 0.3414], ["Ti", 0.6973, 0.1669, 0.5227], ["O", 0.1426, 0.7494, 0.7357], ["O", 0.829, 0.5525, 0.7178], ["B", 0.4324, 0.6714, 0.9427], ["O", 0.2271, 0.7823, 0.5153], ["O", 0.8984, 0.4099, 0.5279], ["O", 0.4222, 0.3447, 0.1169], ["Ti", 0.8502, 0.4263, 0.8194], ["B", 0.8906, 0.6229, 0.6486], ["Ti", 0.8101, 0.4197, 0.3985], ["B", 0.5616, 0.8802, 0.1818], ["Ti", 0.2263, 0.1041, 0.7181], ["Ti", 0.3365, 0.3821, 0.7205], ["O", 0.8205, 0.4269, 0.2281], ["O", 0.6574, 0.737, 0.4211], ["O", 0.208, 0.0372, 0.5665], ["O", 0.7914, 0.2357, 0.0748], ["Ti", 0.1841, 0.1681, 0.0279], ["O", 0.0459, 0.101, 0.7044], ["N", 0.876, 0.5755, 0.3661], ["Ti", 0.2935, 0.9213, 0.4811], ["N", 0.1363, 0.5782, 0.9173], ["N", 0.329, 0.0773, 0.0313], ["O", 0.9838, 0.584, 0.1615], ["O", 0.5119, 0.1786, 0.8789], ["B", 0.1986, 0.5011, 0.8418], ["O", 0.24, 0.2522, 0.3677], ["O", 0.811, 0.9599, 0.1044], ["O", 0.848, 0.0564, 0.5779], ["O", 0.633, 0.9168, 0.268], ["Ti", 0.0286, 0.4216, 0.6243], ["O", 0.6124, 0.8188, 0.0938], ["O", 0.6629, 0.1593, 0.6796], ["Ti", 0.0957, 0.7483, 0.5901], ["O", 0.2042, 0.3185, 0.0261], ["O", 0.0267, 0.9025, 0.8685], ["O", 0.1724, 0.4646, 0.7353], ["O", 0.6456, 0.4564, 0.0318], ["O", 0.7919, 0.6375, 0.048], ["O", 0.0089, 0.5965, 0.6214]]}, "run_times": ["r²SCAN and HSE06 on the channel's crystal in our DFT code (8 atoms): 40 s on 16 vCPUs (AMD EPYC).", "melt and quench of the insulator on the channel with PET-MAD, 10 runs (230 atoms): 564 to 1,484 s each on 16 vCPUs (AMD EPYC, Intel Xeon).", "r²SCAN relaxation of the stack in our DFT code, 10 runs (230 atoms): 189 to 808 s each on 16 vCPUs (AMD EPYC, Intel Xeon).", "melt, quench and vibrations of the glass with PET-MAD, on its energy's gradient, 6 runs (112 atoms): 3,371 to 3,524 s each on 4 vCPUs (AMD EPYC).", "r²SCAN relaxation of the glass in our DFT code, 6 runs (112 atoms): 253 to 934 s each on 16 vCPUs (AMD EPYC, Intel Xeon).", "levels of the glass in our DFT code, once with HSE06 and twice with dielectric-dependent PBE0, 6 runs (112 atoms): 354 to 699 s each on 16 vCPUs (AMD EPYC, Intel Xeon)."]}